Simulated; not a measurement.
{"formula": "La2Au3Ga", "space_group": "Pmm2", "property": "optical response and colour of a metal", "method": {"name": "r²SCAN", "program": "dft", "known_error": "In our tests on 21 metals, its reflectance near 633 nm missed the measured one by 4 percentage points in the median, but by 19 to 28 in copper, TiN and AuAl₂, and in an earlier test by 38 in VN."}, "notes": ["The spectrum is that of independent particles, without local fields or spin–orbit coupling. The free electrons' damping isn't calculated, but taken as 0.1 eV. The transitions between bands are smeared by 0.1 eV, and their lifetimes, which would smooth peaks and dips, are left out.", "A reflectance is a flat surface's at normal incidence, and the colour is that of its mirror reflection in daylight. They and ε are means over polarisations. The film is free-standing and has that mean ε, and the sunlight is AM1.5G. The sphere is far smaller than the wavelength, and a value for a range is a mean over photon energy.", "r²SCAN puts the filled d bands of Au too high, so any transitions from them begin too low, in a true metal by some tenths of an eV. r²SCAN misplaces the f levels of La, so the transitions from or to them are unreliable.", "The lowest plasmon is taken as the first energy at which ε₁ rises through zero with an ε₂ under 2, or under 5 if that zero is sharp. The strongest peak of energy loss can lie far higher. Over 8 eV ε₁ often grazes zero, so the plasmon can be many eV wide, and another zero could have counted. Its energy hasn't been tested against measurement."], "structure": {"cell": {"a": 3.787, "b": 4.626, "c": 8.193}, "sites": [["La", "1a", 0, 0, 0], ["La", "1b", 0, 0.5, 0.4881], ["Au", "1c", 0.5, 0, 0.3349], ["Au", "1c", 0.5, 0, 0.6763], ["Au", "1d", 0.5, 0.5, 0.141], ["Ga", "1d", 0.5, 0.5, 0.8199]], "relaxed_in": "r²SCAN", "starting_structure": "a calculated one from the Alexandria database"}, "values": {"unscreened_plasma_energy_of_free_electrons_eV": 3.68, "least_unscreened_plasma_energy_over_polarisations_eV": 3.14, "polarisation_of_plasmon_and_onset": "along c", "lowest_plasmon_eV": 12.1, "interband_onset_eV": null, "reflectance_percent": {"450 nm": 44, "550 nm": 52, "633 nm": 59, "650 nm": 60}, "permittivity_at_633_nm": {"ε1": -6.6, "ε2": 12}, "interband_ε2": {"0.5 eV": 97, "0.75 eV": 64, "1 eV": 35, "1.25 eV": 24, "1.5 eV": 17, "2 eV": 12, "3 eV": 6.4, "5 eV": 7.1}, "plasmonic_quality_−ε1/ε2_at_633_nm": 0.55, "colour_CIELAB": {"L*": 78, "a*": 0, "b*": 9, "C*": 9}, "sunlight_absorbed_by_an_opaque_piece_percent": 39, "daylight_through_a_10_nm_film_percent": 37, "width_of_hyperbolic_range_eV": 0.0, "absorption_of_a_small_sphere_in_water_um2_per_um3": {"400 to 700 nm": 27, "700 to 1350 nm": 6.0}, "mean_interband_ε2_from_800_to_2500_nm": 44}, "ground_state": {"method": "r²SCAN", "program": "dft", "energy_above_hull_meV_per_atom": 0, "magnetic_order": "none"}, "notes_on_the_results": {"notes": ["The free electrons' plasma energy is 3.68 eV (3.9 along a, 3.1 along b and 4.0 along c). The plasmon is given for light polarised along c, where the crystal conducts best. That polarisation's ε₁ first rises through zero at 3.06 eV, but with an ε₂ of 5.5 that is too damped to count as a plasmon. The lowest zero that is sharp, or has little loss, is the plasmon at 12.10 eV.", "Up to 8 eV, the mean ε₂ of the transitions between bands has a local peak of 9.0 at 4.1 eV. For light polarised along c, the ε₂ of the transitions between bands is already over 1 at 0.3 eV, the lowest energy that is looked at, so no onset is given. A clear window, in which it stays under 1 just above the plasmon, is looked for only where the plasmon lies under 5 eV.", "At 633 nm, by axis, ε is −3.5 + 11i along a, −9.4 + 13i along b and −7.0 + 12i along c. Depending on the polarisation, it reflects 51% along a, 65% along b and 60% along c, a contrast of 13 points by the unrounded values.", "Between 0.5 and 5 eV, a small sphere of it in water absorbs with its most prominent peak at 2.96 eV, where its cross-section for each volume is 41 μm² per μm³ and ε is −2.3 + 6.6i for the polarisation that absorbs most. By 5 eV that cross-section has risen further, to 64. The sphere's plasmon needs ε₁ near −3.5 and a small ε₂.", "From 4.31 eV to 5.66 eV, ε₁ is negative for one polarisation and positive for another, and that is the widest of several such stretches. But to count as hyperbolic it has to be larger in size than ε₂ in both, and no such range is 0.05 eV wide. Within that stretch it comes nearest at 4.44 eV, where ε is −1.1 + 9.1i along a, 0.93 + 8.2i along b and 0.42 + 8.8i along c."]}, "run_times": {"this_property": ["r²SCAN single point with independent-particle optics (6 atoms, 432 k-points, 65 empty bands, k·p interpolation between the k-points): 19 min on 4 vCPUs (AMD EPYC)."]}}